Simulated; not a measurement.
{"formula": "NpNi2Ge2", "space_group": "I4/mmm", "property": "electric field gradients and quadrupole couplings", "method": {"name": "r²SCAN", "program": "our DFT code", "known_error": "In our tests on 74 crystals, none a known magnet or with a U, 83 quadrupole couplings lay typically 10% from the measured ones, but small ones can be far off, and in four salts with nearly degenerate d orbitals Fe's Mössbauer splittings were mostly 1.6 to 3 times too large."}, "notes": ["The gradients are for atoms at rest. Vzz is the tensor's principal value of largest size. A coupling is the size of eQVzz/h, for the isotope's tabulated quadrupole moment Q (Stone, IAEA, INDC(NDS)-0833, 2021).", "Spin–orbit coupling is left out, which can move the gradients at and beside Np. In our tests it moved some heavy elements' by next to nothing, and Bi's in Bi₂Se₃ by over half.", "The gradient at Ni is less sure than the known error says. In our repeats of gradients over 0.3 × 10²¹ V/m² that passed our other checks, our DFT code's and VASP's sizes differed by over a quarter at 17 of 48 sites of Ni and 12 of 44 of Ir, against 4% of all others.", "The gradients are those of the magnetic state, whose order, uneven filling of the orbitals or slight distortion can give a site a gradient or an asymmetry that the structure's symmetry forbids. Where it makes a site's atoms differ, the largest is given. An NQR line leaves out the hyperfine field of that order, which would split it.", "The remaining notes are on the crystal's structure and ground state.", "A partly filled 5f shell has several states in r²SCAN, and a calculation can end in one that is up to 0.1 eV per atom above the lowest, with another gap and another ranking of the magnetic orders. In our tests, r²SCAN's volumes for metals with moments on uranium, plutonium or americium ran from 6% too small to 15% too large.", "The ground state's moments on neptunium are the spins alone, without the orbital moments that spin–orbit coupling brings. The real moments on neptunium, and their order, may be quite different, and in many such metals they vanish.", "DFT can miss strong correlation in the 5f bands of neptunium, so the real states at the Fermi level may be quite different.", "r²SCAN can give a metal moments that are too large, or that the real one lacks, and can choose the wrong order."], "caution": "Some of these results are doubtful; see the notes after them.", "values": {"sites": {"Np": {"Vzz_1e21_V_per_m2": null}, "Ni": {"Vzz_1e21_V_per_m2": 0.75, "asymmetry": 0.12, "isotope": "61Ni", "quadrupole_coupling_size_MHz": 2.94, "highest_NQR_line_MHz": 1.47}, "Ge": {"Vzz_1e21_V_per_m2": 9.34, "asymmetry": 0.01, "Vzz_axis": "along c (towards a neighbouring Ge)", "isotope": "73Ge", "quadrupole_coupling_size_MHz": 44.2, "highest_NQR_line_MHz": 7.37}}}, "structure": {"cell": {"a": 4.042, "c": 9.882}, "sites": [["Np", "2a", 0, 0, 0], ["Ni", "4d", 0, 0.5, 0.25], ["Ge", "4e", 0, 0, 0.3711]], "relaxed_in": "r²SCAN", "starting_structure": "a calculated one from the Materials Project"}, "ground_state": {"method": "r²SCAN", "program": "our DFT code", "energy_above_hull_meV_per_atom": 0, "magnetic_order": "antiferromagnetic", "kind_of_order_is_decided_in_this_method": false}, "repeats": [{"of": "a calculation of field gradients", "report": ["It gave no result. It was stopped before it finished."]}], "notes_on_the_results": {"notes": ["In 10²¹ V/m², Vzz comes out as −1.34 (asymmetry 0.82) at Np. That isn't given as a value, since the f shell may be partly filled, and this calculation can't be relied on for which of its orbitals are filled.", "By Löwdin's projections, Ge's p orbital along the axis of Vzz holds 0.91 electrons, and the two across it 1.09 each on average. These counts move charge from anions to cations, so they compare only between sites with like neighbours, and to about 0.03 electron. In our tests an imbalance of under 0.2 electron followed the gradient poorly.", "At Ni, a coarser mesh of k-points may change the gradient by up to a quarter, or by 0.04 × 10²¹ V/m² where it is small.", "Where the asymmetry is near 1, Vzz's sign and axis say little.", "The remaining notes are on the crystal's structure and ground state.", "Relaxing the crystal in its magnetic order failed or led to another order, so its structure is not its own minimum.", "Its orders lie further apart than couplings of spins could put them, mostly by their fillings of the 5f orbitals, so the order is in doubt."]}, "run_times": {"this_property": ["Our DFT code, r²SCAN single point with electric field gradients, with its SCF unconverged, 4 runs (10 atoms, spin-polarised): from 5.3 min (1,152 k-points) to 25 min (2,800 k-points) on 16 vCPUs (AMD EPYC), summing to 56 min.", "Our DFT code, r²SCAN single point with electric field gradients, 2 runs (10 atoms, spin-polarised): 18 min (1,152 k-points) and 38 min (2,800 k-points) on 32 vCPUs (Intel Xeon).", "Our DFT code, r²SCAN single point (10 atoms, 576 k-points, spin-polarised): 27 min on 16 vCPUs (AMD EPYC).", "Together these used 52 vCPU-hours."]}}